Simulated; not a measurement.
{"formula": "La9In4", "space_group": "I4/m", "property": "a calculation that gave no result", "of": {"calculation": "magnetocrystalline anisotropy", "settings": {"functional": "r2SCAN", "self-consistent": false}}, "method": {"name": "magnetocrystalline anisotropy, for the crystal as relaxed in r²SCAN", "program": "dft"}, "caution": "The crystal's structure or ground state is in some doubt; see the notes after the results.", "structure": {"cell": {"a": 12.93, "c": 5.291}, "sites": [["La", "2a", 0, 0, 0], ["La", "8h", 0.0945, 0.3746, 0], ["La", "8h", 0.3053, 0.5976, 0], ["In", "8h", 0.1119, 0.7712, 0]], "relaxed_in": "r²SCAN", "starting_structure": "a calculated one, made by putting other elements into a structure from the Materials Project or the Crystallography Open Database and relaxing it with the learned potential PET-OMat"}, "ground_state": {"method": "r²SCAN", "program": "dft", "energy_above_hull_meV_per_atom": 23, "magnetic_order": "ferromagnetic", "kind_of_order_is_decided_in_this_method": false}, "notes_on_the_results": {"notes": ["The anisotropy is not settled, since the spins' response to spin–orbit coupling could not be solved.", "The remaining notes are on the crystal's structure and ground state.", "The magnetic order is undecided, since a rougher run with opposed spins, which are slight within the atomic spheres, ended near or below parallel spins and wasn't followed up. DFT often gives a metal weak moments that the real one lacks, so this one's may not be real."]}, "run_times": {"this_calculation": ["r²SCAN single point with force-theorem magnetic anisotropy, stopped by an error (13 atoms, 81 k-points, spin-polarised): 58 s on 16 vCPUs (AMD EPYC)."]}}